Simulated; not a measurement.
{"formula": "Mo3Cr4", "space_group": "I4/mmm", "property": "magnetic ordering temperature, exchange couplings and magnons", "method": {"name": "r²SCAN linear response, with a classical Monte Carlo", "program": "The DFT code and UppASD 6.0.2"}, "notes": ["The spins are turned slightly, with all the electrons free to relax, and the energy is mapped on E = −Σ J e·e over pairs of unit vectors, so a positive J favours parallel spins.", "The Curie–Weiss temperature is much rougher than an ordering temperature, and can have the wrong sign where couplings compete.", "A coupling's neighbours are the number of such pairs that an atom of its first site has, on average.", "An element's sites are numbered as they come in the structure.", "The remaining notes are on the crystal's structure and ground state.", "r²SCAN puts the magnetic metals Cr, Fe and Co too low in energy beside many of their compounds, so one that has been made can seem unstable, most of all where that element is among its competing phases.", "r²SCAN can give a metal moments that are too large, or that the real one lacks, and can choose the wrong order."], "caution": "Some of these results are doubtful; see the notes after them.", "values": {"neel_temperature_K": 2070, "mean_field_temperature_K": 2650, "curie_weiss_temperature_K": -1630, "model_keeps_the_order": true, "magnon_bandwidth_meV": 1300, "fastest_magnon_speed_km_per_s": 280, "mean_spins_with_what_they_induce_μB": {"Cr1": 1.54, "Cr2": 1.27}, "chief_couplings": [{"pair": "Cr1–Cr2", "distance_Å": 2.63, "neighbours": 4, "spins": "opposed", "J_meV": -113.1}, {"pair": "Cr1–Cr2", "distance_Å": 5.05, "neighbours": 8, "spins": "opposed", "J_meV": -4.3}, {"pair": "Cr2–Cr2", "distance_Å": 2.96, "neighbours": 1, "spins": "parallel", "J_meV": 56.4}, {"pair": "Cr2–Cr2", "distance_Å": 3.05, "neighbours": 4, "spins": "parallel", "J_meV": 13.3}, {"pair": "Cr2–Cr2", "distance_Å": 5.23, "neighbours": 4, "spins": "parallel", "J_meV": 14.2}, {"pair": "Cr1–Cr1", "distance_Å": 3.05, "neighbours": 4, "spins": "parallel", "J_meV": 10.6}, {"pair": "Cr1–Cr1", "distance_Å": 5.07, "neighbours": 4, "spins": "opposed", "J_meV": -16.4}]}, "structure": {"cell": {"a": 3.049, "c": 21.125}, "sites": [["Mo", "2a", 0, 0, 0], ["Mo", "4e", 0, 0, 0.287], ["Cr", "4e", 0, 0, 0.1415], ["Cr", "4e", 0, 0, 0.4299]], "relaxed_in": "r²SCAN", "starting_structure": "a calculated one from the Alexandria database"}, "ground_state": {"method": "r²SCAN", "program": "dft", "energy_above_hull_meV_per_atom": 152, "magnetic_order": "antiferromagnetic"}, "notes_on_the_results": {"notes": ["The state that began with all its spins parallel has lost its moments, and lies 162 meV per spin above this order in r²SCAN, which is far less than parallel spins do in the model. So its spins don't follow the model, and none of these values can be relied on.", "Its ordering temperature is far above any that has been measured, so it is probably much too high.", "In this calculation it is a metal. The moments on Mo1 (1.14 μB) and Mo2 (0.70 μB) count as induced, and not as spins. Induced moments are by Hirshfeld's partitioning.", "All of one atom's couplings add up to: Cr1 +641, Cr2 +727 meV. In such a sum each counts as positive where it favours this order. The model fades them out between 12 and 24 Å, and each sum is of the faded ones, though the chief couplings are given whole. In the model, parallel spins lie 542 meV per spin above this order, with the structure held.", "In the model this order is stable against every small turn, so no spiral, canting or other order lies lower.", "The magnons are from linear spin-wave theory without anisotropy. The higher magnons would be broadened by the electrons' spin flips.", "The response is on a k-mesh of 768 points, with a smearing of 0.1 eV.", "A metal's distant couplings converge slowly. In our test on 142 metals of up to 16 atoms, by the force theorem, a k-mesh 1.5 times as fine, with the couplings faded out by 36 Å, changed the mean-field temperature by a median 1%. It changed those stiffnesses and magnon speeds that we would give as values by a median 3%, and one in ten by over 14%, and it reversed the order's stability against small turns in 9 of the metals."]}, "run_times": {"this_property": ["r²SCAN single point (14 atoms, 98 k-points, spin-polarised, light settings): 14 s on 4 vCPUs (Intel Xeon).", "r²SCAN single point with exchange couplings (14 atoms, 768 k-points, spin-polarised): 13 min on 16 vCPUs (Intel Xeon).", "UppASD, classical Heisenberg Monte Carlo temperature scan with the model's ground state and spin waves (8 spins and 9,496 couplings per cell, supercells of some thousands of spins): 21 min on 4 vCPUs (AMD EPYC).", "Together these used 4.8 vCPU-hours."]}}